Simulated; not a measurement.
{"formula": "ZrTi12Sn3", "space_group": "Pmmm", "property": "magnetic ground state among collinear orders", "method": {"name": "r²SCAN", "program": "dft", "known_error": "On metals with no moment on V to Ni or in an f shell in our tests, it told rightly whether a magnet has a net moment or is an antiferromagnet in 4 of 7, gave moments to 7 of 18 that have no magnetic order, and made weak magnets' moments several times too large. Its competing phases and elements may have used any of our builds. Put on one zero, their energies agreed within 0.13 meV per atom in nine of ten, but about one magnetic run in fifty ended in another state."}, "notes": ["The moments are spins alone, and a site's is that within a sphere whose radius is about 0.4 of its atom's shortest bond.", "A label such as Ti1 counts that element's sites, in the structure's order.", "The values with spin–orbit coupling rest on a further run, with no atom moved and the spins started along c. All the others leave it out.", "r²SCAN can give a metal moments that are too large, or that the real one lacks, and can choose the wrong order."], "caution": "Some of these results are doubtful; see the notes after them.", "values": {"magnetic_order": "antiferromagnetic", "kind_of_order_is_decided_in_this_method": false, "net_moment_μB_per_formula_unit": 0.0, "site_moments_μB": {"Ti1": [0.6, -0.6], "Ti3": [0.33, -0.33], "Ti4": [0.83, -0.83], "Ti5": [0.58, -0.58], "Sn2": [0.05, -0.05]}, "with_spin_orbit": {"sizes_of_spin_moments_μB": {"Ti": {"from": 0.0, "to": 0.83}}, "net_spin_moment_μB_per_formula_unit": 0.0}, "without_it_on_the_same_k_points": {"sizes_of_spin_moments_μB": {"Ti": {"from": 0.11, "to": 0.83}}, "net_spin_moment_μB_per_formula_unit": 0.34}, "list_of_orders": [{"order": "spins opposed in none of the Ti4–Ti4 pairs at 2.51 Å, none of the Ti2–Ti2 pairs at 2.60 Å, all of the Ti3–Ti4 pairs at 2.63 Å, none of the Ti3–Ti3 pairs at 2.70 Å, none of the Ti1–Ti5 pairs at 3.21 Å and none of the Ti2–Ti4 pairs at 3.23 Å", "energy_meV_per_magnetic_atom": 0}, {"order": "spins opposed in none of the Ti4–Ti4 pairs at 2.51 Å, none of the Ti2–Ti2 pairs at 2.60 Å, half of the Ti3–Ti4 pairs at 2.63 Å, all of the Ti3–Ti3 pairs at 2.70 Å, none of the Ti1–Ti5 pairs at 3.21 Å and none of the Ti2–Ti4 pairs at 3.23 Å", "energy_meV_per_magnetic_atom": 1.2}, {"order": "spins opposed in all of the Ti2–Ti2 pairs at 2.60 Å, none of the Ti3–Ti3 pairs at 2.70 Å and half of the Ti1–Ti5 pairs at 3.21 Å", "energy_meV_per_magnetic_atom": 1.4}, {"order": "the ground state's order (spins opposed in all of the Ti4–Ti4 pairs at 2.51 Å, none of the Ti3–Ti4 pairs at 2.63 Å, none of the Ti3–Ti3 pairs at 2.70 Å and none of the Ti1–Ti5 pairs at 3.21 Å)", "energy_meV_per_magnetic_atom": 1.7}]}, "structure": {"cell": {"a": 5.294, "b": 5.297, "c": 10.458}, "sites": [["Zr", "1a", 0, 0, 0], ["Ti", "2k", 0.2522, 0.5, 0], ["Ti", "2l", 0.2471, 0.5, 0.5], ["Ti", "2s", 0.5, 0, 0.1317], ["Ti", "2s", 0.5, 0, 0.3773], ["Ti", "4u", 0, 0.2569, 0.2467], ["Sn", "1c", 0, 0, 0.5], ["Sn", "2t", 0.5, 0.5, 0.2533]], "relaxed_in": "r²SCAN", "starting_structure": "a calculated one from the Alexandria database"}, "ground_state": {"method": "r²SCAN", "program": "dft", "energy_above_hull_meV_per_atom": 69}, "notes_on_the_results": {"notes": ["By their coarse meshes of k-points, the list's energies can be several meV off.", "The magnetic order is undecided, since the lowest states are too close to rank with confidence. One of them has a net moment of 7.5 μB per formula unit, and the values are for another. Spins are opposed in all of the Ti4–Ti4 pairs at 2.57 Å and in none of the Ti5–Ti5 pairs at 2.58 Å.", "This is the lowest state found from 61 collinear starts. The list's distances and energies, per magnetic atom, are from rougher runs with fewer k-points, on the structure relaxed from parallel spins. With the two compared states relaxed and with the full k-points, this state lies 4.4 meV per magnetic atom below the state that parallel spins led to. The order that is lowest in the list ends 4.4 meV per magnetic atom above this one. Some spins of a parallel start turned over by themselves, so there is no relaxed parallel state to compare with. One of the rougher runs did end with its spins parallel (0.4 to 0.8 μB on Ti), at +2.7 on the list's scale. The list leaves out further states, from +2.7 up. The atoms that count as magnetic here are 2/3 of the Ti."]}}